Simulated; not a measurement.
{"formula": "ThS2", "space_group": "Pnma", "property": "relaxed structure and ground state", "method": {"name": "rVV10", "program": "VASP 6.6.1", "in_general": "The crystal is relaxed with density functional theory in VASP, a plane-wave PAW code, using rVV10, a nonlocal van der Waals functional, with spin. DFT starts from a learned potential's guess (PET-MAD or PET-OMat) where that lies near the starting structure, and from the starting structure too where the guess goes far. A few collinear magnetic orders are tried wherever a moment survives, and the relaxation keeps the starting symmetry unless such an order lowers it. All this is at 0 K, for perfectly ordered crystals, without zero-point energy, spin–orbit coupling or a Hubbard U. VASP gives the energies, forces and stresses, and our own optimiser moves the atoms and the cell, with the stress corrected for the finite cutoff."}, "notes": ["Thorium has no stable isotope, so this crystal is radioactive."], "values": {"volume_Å3_per_atom": 23.19, "density_g_per_cm3": 7.07, "formation_energy_eV_per_atom": -2.117, "band_gap_eV": 1.1, "least_direct_gap_eV": 1.1, "magnetic_order": "none"}, "structure": {"cell": {"a": 7.352, "b": 4.334, "c": 8.733}, "sites": [["Th", "4c", 0.2499, 0.25, 0.1171], ["S", "4c", 0.36, 0.25, 0.4288], ["S", "4c", 0.4724, 0.25, 0.8349]], "relaxed_in": "rVV10", "starting_structure": "a measured one from the Crystallography Open Database", "before_relaxation": {"space_group": "Pnma", "cell": {"a": 7.267, "b": 4.273, "c": 8.615}, "sites": [["Th", "4c", 0.2474, 0.25, 0.1198], ["S", "4c", 0.3597, 0.25, 0.4302], ["S", "4c", 0.4703, 0.25, 0.8338]]}}, "measured": ["Measured at an unlisted temperature: a = 7.267 Å, b = 4.273 Å and c = 8.615 Å (Zeitschrift für Naturforschung A 39, 778, 1984; COD 7222862). The relaxed volume is 4.0% larger. In the measured cell, the relaxed fractional coordinates put every atom within 0.03 Å of its measured place."], "notes_on_the_results": {"notes": ["Relaxed ThS₂: space group Pnma, 12 atoms in the primitive cell, 23.19 Å³ per atom, 7.07 g/cm³", "Neighbours: Th has 9 S at 2.84 to 3.31 Å. S1 has 4 Th (3 at 2.84 and 1 at 2.89 Å). S2 has 5 Th (1 at 2.96, 2 at 3.01 and 2 at 3.31 Å).", "Formation energy: −2.117 eV per atom, from fcc Th (space group Fm-3m) and orthorhombic S₈ (space group Fddd).", "Magnetism: no moments survive from a start with parallel spins.", "Band gap (rVV10): 1.10 eV, direct, at Γ."]}, "run_times": {"this_calculation": ["VASP, rVV10 single point, 2 runs (12 atoms): 2.2 min (24 k-points, spin-polarised, light settings) and 2.8 min (72 k-points) on 16 vCPUs (AMD EPYC).", "The learned potential PET-OMat, finite-difference Hessian to precondition DFT's relaxation (12 atoms): 15 s on 4 vCPUs (AMD EPYC).", "VASP, rVV10 relaxation (12 atoms, 32 k-points, 6 steps): 5.2 min on 16 vCPUs (Intel Xeon).", "VASP, rVV10 single point with band energies (12 atoms, 32 k-points, bands at 83 k-points): 3.9 min on 16 vCPUs (AMD EPYC).", "Together these used 3.8 vCPU-hours."]}}